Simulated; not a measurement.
{"formula": "TaNbMo", "space_group": "Fmm2", "property": "Bader charges", "method": {"name": "r²SCAN, with Bader's analysis of the density", "program": "our DFT code", "known_error": "In our tests on over 100 crystals, our DFT code's and VASP's mean charges of an element differed by 0.01 e in the median, and by about 0.3 e at most, in perchlorates, where our DFT code's match a calculation with all the electrons."}, "notes": ["A Bader charge is not an oxidation state: in a salt it's usually smaller, and in an alloy it also counts how the atoms share the space.", "Our own script averages the atoms' charges, and gives any maximum of the density on a bond between two like atoms of a non-metal or metalloid to those atoms.", "Electrons between the atoms, as in an electride, count as an atom's unless the density has a maximum there.", "The values leave out spin–orbit coupling."], "caution": "The crystal's structure or ground state is in some doubt; see the notes after the results.", "structure": {"cell": {"a": 3.225, "b": 4.731, "c": 13.488}, "sites": [["Ta", "4a", 0, 0, 0], ["Nb", "4a", 0, 0, 0.3239], ["Mo", "4a", 0, 0, 0.6616]], "relaxed_in": "r²SCAN", "starting_structure": "a calculated one from the Materials Project"}, "values": {"mean_charges_e": {"Ta": 0.13, "Nb": 0.26, "Mo": -0.38}, "mean_basin_volumes_Å3": {"Ta": 17.4, "Nb": 16.5, "Mo": 17.6}}, "ground_state": {"method": "r²SCAN", "program": "our DFT code", "energy_above_hull_meV_per_atom": 67, "magnetic_order": "none"}, "notes_on_the_results": {"notes": ["The remaining notes are on the crystal's structure and ground state.", "Another structure of this formula, one from Alexandria in space group I4mm, lies 61 meV per atom below the crystal."]}, "run_times": {"this_property": ["Our DFT code, r²SCAN single point with Bader charges (3 atoms, 4,116 k-points): 35 s on 4 vCPUs (AMD EPYC)."]}}